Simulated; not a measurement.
{"material": "amorphous SiO₂/largely crystalline HfO₂ with an oxide layer of 75% Na and 25% Tb", "family": "dipole layers between amorphous silica and largely crystalline hafnia", "design": {"dopant": "Na", "codopant": "Tb", "share": 25}, "added_cations_1e14_per_cm2": {"Na": 5.44, "Tb": 1.81}, "method": "Learned potentials made this structure. NEP89 quenched the two films, and PET-MAD relaxed them, and then, with every mass set to 25 u, melted the middle of the stack at 5000 K, held it at 3200 K for 4.5 ps, cooled it to 1400 K in 9 ps and then to 100 K, and relaxed it. r²SCAN in our DFT code at 500 eV (PAW, Γ point, dipole correction) then relaxed it for up to 12 steps, towards 0.12 eV/Å. Atoms tagged 0 stayed where the potentials put them, and those tagged 2 moved as one body. The undoped stacks' and crystalline oxides' values were calculated beforehand in our DFT code, with the same PAW files. A threshold shift is the vacuum step of a blank, which is the same stack with a layer of HfO₂, less this stack's. The learned potential is poor for open 4f shells, so it melted Y in place of Tb, and only the DFT relaxation tells the two apart. There Tb is trivalent, with its 4f electrons held in the core, so their levels are left out of the gap.", "check_against_measurements": "This method missed its check: for six elements, differences between mean shifts were 0.32 V off, where 0.25 was allowed and predicting no change gives 0.44. That supports a large change's direction, and not its size. The other quantities are unchecked. No measured shift was compared for Na. No measured shift was compared for Tb.", "limits": "There is no silicon channel, gate metal or fixed charge, and the layer was put at the interface by hand. The potentials have no explicit long-range electrostatics. PET-MAD's energies favour large dipoles more than r²SCAN's do, so it probably exaggerates differences between layers. The slab's free faces can set its gap. The melt's height is fixed by an assumed volume for each oxide, which the added thickness mostly repeats.", "note": "This is one small glass. Its step scatters from glass to glass by 0.6 to 1.2 V, depending on the layer, so only the mean of many is a prediction. A state's shares are as our DFT code divides it among the atoms, and another division would give other shares.", "caution": "Some of these results are doubtful; see the notes after them.", "zero_of_the_shifts": "The blank only adds HfO₂ to HfO₂, which should shift nothing, yet its vacuum step lies 0.26 ± 0.05 V from that of the stack with no layer, for an unknown cause. So the zero of these shifts is unsure by about that much, and those from the blank were mostly more negative than the measured ones.", "threshold_shift_of_all_cells_V": {"mean": -1.317, "standard_error": 0.083, "cells": 126, "mean_from_the_stack_with_no_layer": -1.059}, "r2SCAN": {"vacuum_step_hafnia_less_silica_eV": -1.099, "slab_gap_eV": 4.303, "highest_filled_state_shares": {"Si": 0.0, "O": 0.96, "Hf": 0.04, "Tb": 0.0, "Na": 0.0}, "lowest_empty_state_shares": {"Si": 0.0, "O": 0.41, "Hf": 0.56, "Tb": 0.01, "Na": 0.02}, "threshold_shift_V": -0.374, "largest_force_left_eV_per_angstrom": 0.109, "dopants": {"Na": {"effective_coordination_number": 4.16, "oxygen_bond_angstrom": 2.382, "share_of_its_oxygens_on_Si": 0.81, "share_of_its_oxygens_on_Hf": 0.48}, "Tb": {"effective_coordination_number": 6.02, "oxygen_bond_angstrom": 2.314, "share_of_its_oxygens_on_Si": 0.3, "share_of_its_oxygens_on_Hf": 0.7}}, "Si_O_Si_bridges": 42, "oxygens_on_one_Si": 12, "O_O_bonds": 0}, "structure_from_the_learned_potentials": {"cell_angstrom": [10.5, 10.5, 28.0], "elements": "Si Si O O O O O Si O O Si O O O Si O O O Si O O Si Si O O O O Si O O O O Si O Si O Si O Si O O O O O Si O Si Si Si O O Si Si O O O O O O Si O O O O O Si O Si Si O Si O O O O Hf O Hf Hf Hf O O O O O O Hf Hf Hf O O O Hf Hf Hf O O O O O Hf O O O O Hf Hf O O Hf O Hf O O O Hf Hf O O O Hf Hf O O Hf O Hf Hf O Hf O Hf O O O O O O O O O O O O O Tb Na Tb O Na O O Na O Na Na O Na", "tags": "00011101010000001100100100011011000111101101111110000000010110110001011022212212211211211212211211212222111122221212121212111122212211111111222211111111111111", "positions_angstrom": [[7.484, 8.54, 6.089], [7.099, 0.85, 6.078], [1.597, 6.34, 5.747], [8.263, 9.692, 11.24], [5.21, 0.164, 14.658], [9.95, 0.33, 15.822], [4.735, 9.194, 8.756], [8.496, 4.298, 14.592], [6.748, 2.186, 5.211], [0.149, 0.551, 10.774], [2.865, 2.581, 6.214], [6.34, 3.605, 7.322], [8.898, 7.745, 6.136], [1.711, 3.65, 5.777], [1.023, 4.974, 6.388], [5.766, 0.5, 6.977], [4.646, 3.302, 11.442], [7.989, 3.474, 13.266], [5.43, 6.338, 5.853], [4.28, 2.982, 5.574], [8.68, 9.7, 13.997], [6.027, 9.98, 8.228], [9.657, 0.68, 7.908], [9.785, 2.967, 11.278], [5.428, 6.012, 7.468], [2.886, 7.628, 7.704], [1.308, 4.886, 7.99], [4.562, 10.377, 13.197], [4.728, 5.937, 11.562], [9.919, 5.189, 6.197], [6.557, 0.249, 9.564], [9.705, 1.552, 13.433], [6.574, 5.019, 8.105], [10.076, 2.051, 8.702], [5.82, 3.424, 5.781], [1.581, 2.923, 9.986], [9.994, 0.099, 14.155], [7.471, 5.517, 14.756], [4.802, 4.712, 10.572], [6.456, 7.503, 5.423], [7.538, 1.579, 11.66], [1.147, 6.082, 10.472], [7.07, 8.876, 7.637], [5.745, 10.15, 12.064], [3.899, 2.89, 12.831], [6.217, 4.752, 9.667], [8.738, 2.356, 12.392], [6.959, 0.158, 11.134], [9.639, 9.735, 10.413], [3.097, 2.569, 7.814], [2.08, 8.963, 5.618], [1.762, 10.338, 6.448], [2.645, 7.499, 6.099], [8.332, 1.097, 7.098], [2.472, 10.2, 7.892], [7.482, 9.965, 5.277], [10.321, 6.966, 8.147], [2.154, 8.479, 9.842], [4.007, 6.961, 5.41], [0.696, 7.29, 9.601], [3.568, 9.115, 13.25], [2.395, 1.121, 5.693], [9.328, 9.955, 8.86], [3.574, 4.604, 9.465], [0.201, 0.15, 6.777], [9.241, 6.435, 7.026], [7.943, 5.784, 7.717], [0.183, 2.138, 10.193], [3.154, 8.936, 8.626], [10.29, 8.295, 10.562], [2.369, 3.792, 8.791], [5.884, 4.93, 5.125], [5.671, 4.165, 20.858], [5.674, 7.666, 20.852], [8.199, 0.672, 21.053], [6.919, 0.706, 18.52], [8.196, 7.67, 21.05], [4.415, 0.665, 22.436], [5.33, 4.384, 18.78], [9.664, 4.168, 22.448], [2.945, 7.662, 21.043], [8.545, 6.794, 16.913], [10.339, 7.981, 15.229], [0.424, 0.678, 20.854], [2.112, 5.836, 19.194], [7.308, 5.786, 19.232], [4.416, 4.163, 22.441], [10.378, 0.334, 17.735], [8.649, 8.788, 15.804], [5.705, 2.417, 22.816], [6.728, 8.147, 15.197], [0.42, 4.166, 20.865], [9.665, 7.669, 22.437], [6.323, 6.291, 16.288], [8.423, 3.64, 17.855], [3.265, 2.411, 22.87], [2.53, 9.42, 19.167], [9.472, 9.082, 17.853], [0.456, 9.42, 22.799], [2.076, 4.325, 16.319], [1.833, 9.416, 21.331], [0.422, 7.664, 20.854], [2.949, 0.669, 21.045], [3.266, 9.413, 22.857], [4.734, 6.092, 15.171], [3.097, 0.805, 18.637], [3.234, 4.897, 14.749], [3.771, 8.665, 16.64], [8.515, 5.924, 22.869], [9.668, 0.67, 22.439], [5.675, 0.676, 20.856], [1.829, 2.416, 21.344], [3.73, 1.24, 12.748], [5.704, 9.417, 22.803], [6.852, 2.695, 19.104], [7.081, 5.918, 21.341], [1.824, 4.073, 18.337], [8.196, 4.169, 21.062], [10.047, 4.683, 14.406], [3.266, 5.918, 22.867], [3.063, 7.536, 18.304], [7.083, 9.42, 21.34], [1.659, 2.241, 19.209], [1.703, 7.27, 16.991], [5.534, 9.467, 16.244], [7.291, 10.473, 16.7], [4.413, 7.663, 22.431], [1.828, 5.913, 21.344], [8.517, 9.419, 22.868], [7.968, 7.631, 18.698], [0.455, 5.92, 22.815], [7.081, 2.42, 21.346], [6.328, 7.938, 17.629], [3.829, 3.169, 18.369], [7.319, 9.482, 19.326], [2.037, 6.389, 14.228], [6.551, 4.403, 17.172], [4.552, 6.066, 18.054], [8.445, 3.27, 15.892], [4.995, 0.446, 17.88], [8.517, 2.418, 22.875], [5.704, 5.917, 22.808], [0.457, 2.415, 22.818], [2.945, 4.165, 21.059], [10.283, 4.388, 17.838], [2.073, 8.476, 14.98], [2.901, 7.097, 11.696], [0.169, 6.019, 16.072], [2.464, 3.646, 13.157], [6.374, 2.19, 15.001], [0.966, 10.113, 13.798], [1.802, 0.604, 17.194], [0.682, 4.912, 12.271], [8.942, 1.665, 18.183], [2.017, 10.21, 11.824], [6.082, 6.732, 13.141], [4.668, 3.393, 14.175], [0.863, 2.699, 14.73]]}, "structure_after_r2SCAN": {"cell_angstrom": [10.5, 10.5, 28.0], "elements": "Si Si O O O O O Si O O Si O O O Si O O O Si O O Si Si O O O O Si O O O O Si O Si O Si O Si O O O O O Si O Si Si Si O O Si Si O O O O O O Si O O O O O Si O Si Si O Si O O O O Hf O Hf Hf Hf O O O O O O Hf Hf Hf O O O Hf Hf Hf O O O O O Hf O O O O Hf Hf O O Hf O Hf O O O Hf Hf O O O Hf Hf O O Hf O Hf Hf O Hf O Hf O O O O O O O O O O O O O Tb Na Tb O Na O O Na O Na Na O Na", "tags": "00011101010000001100100100011011000111101101111110000000010110110001011022212212211211211212211211212222111122221212121212111122212211111111222211111111111111", "positions_angstrom": [[7.484, 8.54, 6.089], [7.099, 0.85, 6.078], [1.597, 6.34, 5.747], [8.279, 9.642, 11.176], [5.318, 0.205, 14.523], [10.171, 0.417, 15.681], [4.735, 9.194, 8.756], [8.665, 4.34, 14.426], [6.748, 2.186, 5.211], [0.166, 0.555, 10.756], [2.865, 2.581, 6.214], [6.34, 3.605, 7.322], [8.898, 7.745, 6.136], [1.711, 3.65, 5.777], [1.023, 4.974, 6.388], [5.766, 0.5, 6.977], [4.729, 3.196, 11.29], [8.035, 3.487, 13.172], [5.43, 6.338, 5.853], [4.28, 2.982, 5.574], [8.916, 9.776, 13.822], [6.027, 9.98, 8.228], [9.657, 0.68, 7.908], [9.82, 3.026, 11.189], [5.428, 6.012, 7.468], [2.886, 7.628, 7.704], [1.308, 4.886, 7.99], [4.644, 10.382, 13.086], [4.696, 5.804, 11.647], [9.919, 5.189, 6.197], [6.599, 0.283, 9.512], [9.847, 1.651, 13.332], [6.574, 5.019, 8.105], [10.076, 2.051, 8.702], [5.82, 3.424, 5.781], [1.624, 2.906, 9.971], [10.201, 0.203, 14.025], [7.673, 5.58, 14.584], [4.819, 4.667, 10.551], [6.456, 7.503, 5.423], [7.646, 1.563, 11.587], [1.207, 6.074, 10.414], [7.07, 8.876, 7.637], [5.811, 10.153, 11.963], [3.986, 2.845, 12.698], [6.231, 4.799, 9.668], [8.814, 2.386, 12.313], [7.03, 0.162, 11.067], [9.676, 9.721, 10.399], [3.097, 2.569, 7.814], [2.08, 8.963, 5.618], [1.762, 10.338, 6.448], [2.645, 7.499, 6.099], [8.332, 1.097, 7.098], [2.472, 10.2, 7.892], [7.482, 9.965, 5.277], [10.321, 6.966, 8.147], [2.162, 8.49, 9.839], [4.007, 6.961, 5.41], [0.717, 7.289, 9.585], [3.689, 9.097, 13.115], [2.395, 1.121, 5.693], [9.364, 9.94, 8.847], [3.595, 4.619, 9.437], [0.201, 0.15, 6.777], [9.241, 6.435, 7.026], [7.943, 5.784, 7.717], [0.221, 2.137, 10.168], [3.154, 8.936, 8.626], [10.32, 8.28, 10.554], [2.384, 3.801, 8.782], [5.884, 4.93, 5.125], [5.981, 4.179, 20.591], [5.983, 7.679, 20.584], [8.509, 0.686, 20.785], [7.215, 0.738, 18.282], [8.506, 7.684, 20.782], [4.724, 0.679, 22.168], [5.534, 4.355, 18.534], [9.974, 4.181, 22.18], [3.254, 7.676, 20.775], [8.801, 6.866, 16.667], [10.565, 8.064, 15.02], [0.734, 0.692, 20.587], [2.388, 5.824, 18.952], [7.682, 5.755, 18.948], [4.726, 4.177, 22.174], [10.665, 0.391, 17.579], [8.866, 8.847, 15.602], [6.014, 2.431, 22.548], [6.935, 8.19, 14.994], [0.73, 4.179, 20.597], [9.975, 7.682, 22.169], [6.511, 6.326, 16.103], [8.647, 3.731, 17.694], [3.575, 2.425, 22.603], [2.787, 9.453, 18.926], [9.748, 9.146, 17.657], [0.766, 9.434, 22.531], [2.307, 4.384, 16.092], [2.143, 9.43, 21.064], [0.732, 7.678, 20.586], [3.258, 0.682, 20.778], [3.576, 9.427, 22.589], [4.941, 6.109, 14.969], [3.363, 0.84, 18.349], [3.425, 4.959, 14.498], [4.038, 8.64, 16.466], [8.825, 5.937, 22.602], [9.978, 0.683, 22.172], [5.985, 0.689, 20.589], [2.139, 2.429, 21.077], [3.776, 1.21, 12.632], [6.014, 9.43, 22.536], [7.094, 2.724, 18.87], [7.391, 5.932, 21.073], [2.012, 4.093, 18.09], [8.506, 4.182, 20.794], [10.208, 4.701, 14.157], [3.576, 5.932, 22.6], [3.302, 7.559, 18.093], [7.393, 9.434, 21.072], [1.873, 2.226, 18.918], [1.895, 7.337, 16.835], [5.768, 9.499, 16.064], [7.547, 10.502, 16.468], [4.723, 7.676, 22.163], [2.138, 5.926, 21.076], [8.827, 9.433, 22.6], [8.256, 7.659, 18.452], [0.765, 5.934, 22.548], [7.39, 2.433, 21.079], [6.59, 7.969, 17.433], [4.053, 3.129, 18.109], [7.598, 9.509, 19.073], [2.195, 6.459, 14.078], [6.745, 4.412, 16.942], [4.823, 6.075, 17.847], [8.675, 3.346, 15.742], [5.275, 0.471, 17.656], [8.827, 2.432, 22.607], [6.014, 5.931, 22.54], [0.766, 2.429, 22.551], [3.255, 4.178, 20.791], [10.525, 4.45, 17.62], [2.259, 8.59, 14.864], [2.916, 7.084, 11.7], [0.404, 6.068, 15.808], [2.578, 3.647, 12.989], [6.501, 2.273, 14.921], [1.18, 10.261, 13.663], [2.084, 0.565, 16.906], [0.784, 4.838, 12.124], [9.215, 1.732, 17.994], [2.13, 10.219, 11.667], [6.237, 6.756, 12.989], [4.79, 3.362, 14.009], [1.056, 2.744, 14.595]]}, "notes_on_the_results": {"known_limit": "Where our DFT code holds a lanthanide's 4f shell in the core, it uses pslibrary's PAW files with an added f projector. That projector was set by agreement with VASP, so a repeat in VASP isn't wholly independent. "}, "run_times": ["melt and quench of 2 cells with the learned potential PET-MAD, 64 runs (158 atoms): 2,491 to 6,196 s each on 4 vCPUs (AMD EPYC, Intel Xeon).", "r²SCAN relaxation in our DFT code, 127 runs (158 atoms): 100 to 1,220 s each on 16 vCPUs (AMD EPYC, Intel Xeon).", "HSE06 single point in our DFT code, 4 runs (158 atoms): 748 to 918 s each on 16 vCPUs (Intel Xeon)."]}